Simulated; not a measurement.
{"formula": "TiFeIr6", "space_group": "P4/mmm", "property": "altermagnetism and spin splitting", "method": {"name": "r²SCAN", "program": "dft", "known_error": "Its classing of a given order agreed with a second analysis for all 137 antiferromagnets in our tests, so it is as sure as the calculated order and structure."}, "notes": ["The values leave out spin–orbit coupling.", "The remaining notes are on the crystal's structure and ground state.", "r²SCAN puts the magnetic metals Cr, Fe and Co too low in energy beside many of their compounds, so one that has been made can seem unstable, most of all where that element is among its competing phases.", "r²SCAN can give a metal moments that are too large, or that the real one lacks, and can choose the wrong order."], "values": {"is_altermagnet": false, "largest_spin_moment_within_a_sphere_μB": 3.27}, "structure": {"cell": {"a": 5.422, "c": 3.825}, "sites": [["Ti", "1a", 0, 0, 0], ["Fe", "1c", 0.5, 0.5, 0], ["Ir", "2f", 0, 0.5, 0], ["Ir", "4k", 0.254, 0.254, 0.5]], "relaxed_in": "r²SCAN", "starting_structure": "a calculated one from the Alexandria database"}, "ground_state": {"method": "r²SCAN", "program": "dft", "energy_above_hull_meV_per_atom": 19, "magnetic_order": "antiferromagnetic"}, "notes_on_the_results": {"notes": ["In the calculated order, spins are parallel out to 3.83 Å, and opposed in half of the Fe–Fe pairs at 5.42 Å and in half at 6.64 Å. The real crystal's pattern can be another.", "It isn't an altermagnet, since a translation takes one spin's atoms to the other's, which makes the two spins' bands the same at every k-point. None of the orders that were searched is one."]}}